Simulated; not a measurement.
{"formula": "Y2TiCo16", "space_group": "R3m", "property": "relaxed structure and formation energy", "method": {"name": "r²SCAN", "program": "dft", "known_error": "On magnetic metals in our tests, it missed measured formation enthalpies by 0.08 eV per atom and volumes by 2% on average. Its competing phases and elements may have used any of our builds. Put on one zero, their energies agreed within 0.13 meV per atom in nine of ten, but about one magnetic run in fifty ended in another state."}, "notes": ["A learned potential took the relaxation's first steps, and DFT finished it. No distortion of lower symmetry was looked for, except any that an order of spins or orbitals brings, so the crystal may be unstable against one.", "The hull is built from a list of measured and predicted phases of these elements, in the same method. Most of those were relaxed by a learned potential and then loosely by DFT, which in a few left the potential's cell as it was.", "In our tests the cohesive energies of 22 transition metals missed by 0.4 eV per atom on average, and a compound carries its elements' errors in proportion.", "The states at the Fermi level are averaged over about 0.1 eV.", "A label such as Y1 counts that element's sites, in the structure's order.", "The formation energy is relative to hcp Y (ferromagnetic in r²SCAN, unlike the real metal; the moments lower that metal by about 40 meV per Y atom), ω-Ti (lower in r²SCAN than its usual form) and ferromagnetic fcc Co (lower in r²SCAN than its usual form).", "Our list of phases has no other structure of this formula, so none was compared.", "r²SCAN puts the magnetic metals Cr, Fe and Co too low in energy beside many of their compounds, so one that has been made can seem unstable, most of all where that element is among its competing phases. In our tests, the formation energies of CoSb, Co₂P, Zr₂Co, HfCo₂, FeGe, FeSi and Cr₃Si lay about 0.1 to 0.2 eV per atom above measured ones, but those of Pt's alloys with Cr or Fe (CrPt₃, FePt, FePt₃ and Fe₃Pt) lay about as far below.", "r²SCAN can give a metal moments that are too large, or that the real one lacks, and can choose the wrong order."], "structure": {"cell": {"a": 8.316, "c": 12.211}, "sites": [["Y", "3a", 0, 0, 0], ["Y", "3a", 0, 0, 0.3038], ["Ti", "3a", 0, 0, 0.5629], ["Co", "3a", 0, 0, 0.7565], ["Co", "9b", 0.1646, 0.8354, 0.8311], ["Co", "9b", 0.1666, 0.8334, 0.1434], ["Co", "9b", 0.1694, 0.8306, 0.4892], ["Co", "18c", 0.001, 0.2936, 0.6576]], "relaxed_in": "r²SCAN", "before_relaxation": {"source": "a guess, made by putting other elements into another crystal's structure, and relaxing or resizing it with learned potentials", "space_group": "R3m", "cell": {"a": 8.314, "c": 12.159}, "sites": [["Y", "3a", 0, 0, 0], ["Y", "3a", 0, 0, 0.304], ["Ti", "3a", 0, 0, 0.5619], ["Co", "3a", 0, 0, 0.7558], ["Co", "9b", 0.1651, 0.8349, 0.831], ["Co", "9b", 0.1662, 0.8338, 0.1433], ["Co", "9b", 0.1691, 0.8309, 0.4897], ["Co", "18c", 0.0003, 0.2939, 0.6575]]}}, "values": {"formation_energy_eV_per_atom": -0.11, "energy_above_hull_meV_per_atom": 0, "cohesive_energy_eV_per_atom": 4.77, "band_gap_eV": 0.0, "states_at_fermi_level_per_eV_per_atom": 0.84, "unenhanced_sommerfeld_coefficient_mJ_per_K2_per_mol_of_atoms": 1.99, "density_g_per_cm3": 7.96, "volume_Å3_per_atom": 12.83, "magnetic_order": "ferrimagnetic", "kind_of_order_is_decided_in_this_method": true, "net_moment_μB_per_formula_unit": 25.34, "dimensions_of_bonding": 3, "is_polar": true, "nearest_neighbours_Å": {"Ti–Co": 2.36, "Co–Co": 2.37, "Y–Co": 2.95}, "neighbours": {"Y1": "19 Co at 2.95 to 3.21 Å", "Y2": "18 Co at 2.97 to 3.33 Å and 1 Ti at 3.16 Å", "Ti": "13 Co at 2.36 to 2.70 Å and 1 Y at 3.16 Å", "Co1": "1 Ti at 2.36 Å, 12 Co (3 at 2.50, 3 at 2.54 and 6 at 2.72 Å) and 1 Y at 2.97 Å", "Co2": "9 Co at 2.37 to 2.60 Å and 3 Y (1 at 2.97, 1 at 3.14 and 1 at 3.15 Å) [distorted icosahedron]", "Co3": "8 Co (4 at 2.43 and 4 at 2.54 Å), 1 Ti at 2.62 Å and 3 Y (1 at 2.97, 1 at 3.10 and 1 at 3.20 Å) [distorted icosahedron]", "Co4": "9 Co at 2.37 to 2.50 Å, 1 Ti at 2.60 Å and 2 Y at 3.21 and 3.33 Å [icosahedron]", "Co5": "9 Co at 2.37 to 2.72 Å, 1 Ti at 2.70 Å and 2 Y at 2.95 and 2.97 Å [distorted icosahedron]"}, "shortest_distances_of_other_pairs_Å": {"Y–Y": 3.71}, "lowest_mixture_of_other_formulas": [{"formula": "YCo11", "space_group": "I4_1/amd", "share_of_atoms": 0.733, "formation_energy_eV_per_atom": -0.06, "structure_is_from": "our own calculations"}, {"formula": "Y3Co8", "space_group": "Im-3m", "share_of_atoms": 0.162, "formation_energy_eV_per_atom": -0.14, "structure_is_by_analogy": true}, {"formula": "TiCo", "space_group": "Pm-3m", "share_of_atoms": 0.105, "formation_energy_eV_per_atom": -0.408, "structure_is_from": "the Materials Project"}], "energy_above_that_mixture_meV_per_atom": 0}, "notes_on_the_results": {"notes": ["The relaxed crystal is itself among the listed phases, one built by analogy with a form of Sm₂TiCo₁₆."]}, "run_times": {"relaxation_and_ground_state": ["The learned potential PET-OMat, first guess at the structure, which DFT may not use (19 atoms): 10 s on 4 vCPUs (AMD EPYC).", "r²SCAN single point (19 atoms, 50 k-points, spin-polarised): 4.0 min on 4 vCPUs (Intel Xeon).", "r²SCAN single point (19 atoms, 200 k-points, spin-polarised, light settings): 1.8 min on 16 vCPUs (Intel Xeon).", "r²SCAN relaxation, 4 runs (spin-polarised): from 56 s (19 atoms, 175 k-points, 7 steps) to 94 s (38 atoms, 108 k-points, 7 steps) on 16 vCPUs (Intel Xeon), summing to 5.2 min.", "r²SCAN single point (19 atoms, 200 k-points, light settings): 40 s on 4 vCPUs (Intel Xeon).", "r²SCAN single point, 31 runs (spin-polarised): from 20 s to 3.9 min (both of those: 38 atoms, 100 k-points, light settings) on 16 vCPUs, summing to 34 min.", "r²SCAN single point with band energies (19 atoms, 400 k-points, bands at 110 k-points, spin-polarised): 75 s on 16 vCPUs (Intel Xeon).", "Together these used 11 vCPU-hours."]}}